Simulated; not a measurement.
{"formula": "ScAs3O9", "space_group": "Cc", "property": "large polarons", "method": {"name": "r²SCAN, by Fröhlich's model and Feynman's solution of it, from the band masses, the Born charges and the vibrations at Γ", "program": "dft", "known_error": "In our tests on six simple semiconductors and halides, the electrons' coupling lay within 20% of the value that follows from measurements in five (listed by Devreese, arXiv:cond-mat/0004497) and was half of it in CuCl (whose measured phonon we took from memory), and holes, edges of d or f bands and compounds of Pb, Bi or Po weren't tested."}, "notes": ["Spin–orbit coupling is left out. Where an edge is made of the levels of As, other than s levels, it can change that carrier's mass severalfold, and the other values change with the mass.", "Masses are in electron masses, at the polar phonons' energy from each band edge, and α is the Fröhlich coupling. The model leaves out short-range forces, which can trap a carrier whatever its α.", "Here k is in the reciprocal vectors of the cell that is given.", "The remaining notes are on the crystal's structure and ground state.", "The gap in r²SCAN is typically 20 to 30% too narrow, by our tests."], "caution": "Some of these results are doubtful; see the notes after them.", "structure": {"cell": {"a": 14.098, "b": 6.803, "c": 10.083, "beta": 127.53}, "sites": [["Sc", "4a", 0, 0.2323, 0], ["As", "4a", 0.1373, 0.107, 0.8233], ["As", "4a", 0.2382, 0.4435, 0.7203], ["As", "4a", 0.3606, 0.0791, 0.6731], ["O", "4a", 0.0259, 0.1107, 0.8338], ["O", "4a", 0.1296, 0.0526, 0.1952], ["O", "4a", 0.1483, 0.3425, 0.7673], ["O", "4a", 0.1521, 0.3935, 0.0761], ["O", "4a", 0.2519, 0.2579, 0.6124], ["O", "4a", 0.2784, 0.0954, 0.0162], ["O", "4a", 0.3664, 0.488, 0.3941], ["O", "4a", 0.4019, 0.0255, 0.3474], ["O", "4a", 0.4621, 0.1721, 0.6605]], "relaxed_in": "r²SCAN", "starting_structure": "a calculated one from the Alexandria database"}, "values": {"electron_frohlich_coupling": 2.33, "electron_polaron_binding_meV": 166, "electron_polaron_mass_m_e": 1.0, "hole_frohlich_coupling": null, "hole_polaron_binding_meV": null, "hole_polaron_mass_m_e": null, "mean_longitudinal_polar_phonon_meV": 69}, "ground_state": {"method": "r²SCAN", "program": "dft", "energy_above_hull_meV_per_atom": 20, "magnetic_order": "none"}, "notes_on_the_results": {"notes": ["ε∞ is 3.01 and ε₀ is 7.62, and 1/ε∞ − 1/ε₀, as a mean over directions, is 0.201. The longitudinal polar modes that screen most lie between 41 and 124 meV. One mean stands for them only roughly.", "Electrons, at Γ: the conductivity mass is 0.64, and α uses ⟨√m⟩² = 0.64. Summed over the polar modes, α is 2.33, and with a mean phonon of 69 meV the length √(ħ/2mω) is 9.3 Å. The polaron is bound by 166 meV, and its mass is 1.0.", "Holes, at a point near k = (0.51, 0, −0.58): the conductivity mass is 3.8, and α uses ⟨√m⟩² = 5.0. Summed over the polar modes, α is 6.53, and with a mean phonon of 69 meV the length √(ħ/2mω) is 3.3 Å. The polaron is bound by 513 meV, and its mass is 100. With the band's anisotropy, the coupling is taken to add to the polaron's mass as α = 7.82 would in a round band. By direction and band, the masses run from about 2.2 to 11 or more, so one mass stands for them only roughly. The polaron's binding and mass are unsure, since so strongly coupled a carrier may well trap itself and hop, which a large polaron's model doesn't describe. None of these numbers for the holes counts as a value, since in r²SCAN another valley at a point near k = (0, 0.67, 0), or a flat stretch of the band, lies within 0.05 eV of their edge, and the model leaves that out."]}, "run_times": {"this_property": ["r²SCAN DFPT Γ-point phonons, permittivity and Born charges with their ground state (26 atoms, 30 k-points, further k-points of its own for the field's response): 1.7 min on 16 vCPUs (AMD EPYC).", "r²SCAN single point with band energies, 2 runs (26 atoms, 30 k-points): 36 s (bands at 105 k-points) and 52 s (bands at 197 k-points) on 16 vCPUs (AMD EPYC).", "r²SCAN single point with band energies, 3 runs (26 atoms, 30 k-points): from 20 s (bands at 8 k-points) to 69 s (bands at 1 k-point) on 4 vCPUs, summing to 2.0 min.", "Together these used 58 vCPU-minutes."]}}